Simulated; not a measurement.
{"formula": "K3AlF6", "space_group": "I4/m", "property": "relaxed structure and ground state", "method": {"name": "B3LYP", "program": "dft", "in_general": "The crystal is relaxed with density functional theory in a plane-wave PAW code, using B3LYP, a hybrid functional that was fitted to molecules, with a fifth of exact exchange, with spin. DFT starts from a learned potential's guess (PET-MAD or PET-OMat) where that lies near the starting structure, and from the starting structure too where the guess goes far. A few collinear magnetic orders are tried wherever a moment survives, and the relaxation keeps the starting symmetry unless such an order lowers it. All this is at 0 K, for perfectly ordered crystals, without zero-point energy, spin–orbit coupling, a Hubbard U or long-range dispersion forces. Here r²SCAN relaxes each crystal first and searches its magnetic orders. B3LYP then relaxes it again on a coarser k-mesh, and its energy is corrected to the usual mesh by the change that r²SCAN shows between the two. In HSE06, where we tested it, that leaves an error of about 2 meV per atom in an insulator, and up to 20 in a metal. Where both functionals give a crystal no moments and a gap of over 0.15 eV, and r²SCAN shows that the coarser mesh displaces its structure, that is corrected in the same way.", "caveats": ["This is β-K₃AlF₆, which is stable only when hot. The form at room temperature is a far larger superstructure, with other rotations of the AlF₆ octahedra."]}, "structure": {"cell": {"a": 13.482, "c": 8.698}, "sites": [["K", "2a", 0, 0, 0], ["K", "4d", 0, 0.5, 0.25], ["K", "8h", 0.2334, 0.4091, 0], ["K", "16i", 0.102, 0.2178, 0.2314], ["Al", "2b", 0, 0, 0.5], ["Al", "8h", 0.0936, 0.6979, 0], ["F", "4e", 0, 0, 0.2923], ["F", "8h", 0.0299, 0.3597, 0], ["F", "8h", 0.0328, 0.8173, 0], ["F", "8h", 0.151, 0.5776, 0], ["F", "8h", 0.2155, 0.759, 0], ["F", "8h", 0.3793, 0.5644, 0], ["F", "16i", 0.0948, 0.699, 0.2109]], "relaxed_in": "B3LYP", "starting_structure": "a calculated one from the Materials Project", "before_relaxation": {"space_group": "I4/m", "cell": {"a": 13.239, "c": 8.56}, "sites": [["K", "2a", 0, 0, 0], ["K", "4d", 0, 0.5, 0.25], ["K", "8h", 0.2368, 0.412, 0], ["K", "16i", 0.1064, 0.2148, 0.226], ["Al", "2b", 0, 0, 0.5], ["Al", "8h", 0.0927, 0.6957, 0], ["F", "4e", 0, 0, 0.2902], ["F", "8h", 0.0385, 0.3467, 0], ["F", "8h", 0.0479, 0.8236, 0], ["F", "8h", 0.1353, 0.5682, 0], ["F", "8h", 0.2222, 0.7432, 0], ["F", "8h", 0.3762, 0.5618, 0], ["F", "16i", 0.0942, 0.6976, 0.2126]]}}, "values": {"volume_Å3_per_atom": 15.81, "density_g_per_cm3": 2.71, "formation_energy_eV_per_atom": -3.448, "band_gap_eV": 8.77, "least_direct_gap_eV": 8.77, "magnetic_order": "none"}, "notes_on_the_results": {"notes": ["Relaxed K₃AlF₆: space group I4/m, 50 atoms in the primitive cell, 15.81 Å³ per atom, 2.71 g/cm³", "Neighbours: K1 has 6 F (4 at 2.50 and 2 at 2.54 Å) [KF₆ octahedron]. K2 has 12 F (4 at 2.91, 4 at 2.99 and 4 at 3.16 Å) [distorted KF₁₂ cuboctahedron]. K3 has 7 F at 2.53 to 2.87 Å [distorted KF₇ pentagonal bipyramid]. K4 has 11 F at 2.73 to 3.38 Å. Al1 and Al2 have 6 F at 1.80 to 1.84 Å [AlF₆ octahedron]. F1 and F4 have 1 Al at 1.80 to 1.81 Å and 5 K (1 at 2.53 to 2.54 and 4 at 2.95 to 3.29 Å). F2 has 1 Al at 1.84 Å and 5 K (1 at 2.82, 2 at 2.91 and 2 at 2.94 Å). F3 and F5 have 1 Al at 1.81 to 1.84 Å and 5 K (3 at 2.50 to 2.75 and 2 at 3.28 to 3.38 Å). F6 has 1 Al at 1.84 Å and 4 K (2 at 2.73, 1 at 2.76 and 1 at 2.87 Å). F7 has 1 Al at 1.83 Å and 5 K (1 at 2.56 and 4 at 2.89 to 3.16 Å). The shortest K–Al distance is 3.51 Å and K–K 3.56 Å.", "Formation energy: −3.448 eV per atom, from bcc K (space group Im-3m), fcc Al (space group Fm-3m) and F₂ molecules.", "Magnetism: no moments.", "r²SCAN had relaxed the crystal to 15.08 Å³ per atom.", "Band gap (B3LYP): 8.77 eV, direct, at Γ. The valence bands are as high at the zone-boundary point k = (0.5, 0, 0.5), to within 0.01 eV. On this structure r²SCAN's gap is 7.25 eV, and direct. Here k is in the reciprocal axes of the conventional cell."]}, "run_times": {"this_calculation": ["The learned potential PET-MAD, first guess at the structure, which DFT may not use (50 atoms): 13 s on 4 vCPUs (Intel Xeon).", "r²SCAN single point, 3 runs (50 atoms): from 12 s (48 k-points) to 20 s (3×3×3 k-mesh, spin-polarised) on 16 vCPUs (AMD EPYC), summing to 45 s.", "r²SCAN single point (50 atoms, 2×2×2 k-mesh): 33 s on 4 vCPUs (Intel Xeon).", "r²SCAN relaxation (50 atoms, 3×3×3 k-mesh, 6 steps): 13 s on 16 vCPUs (AMD EPYC).", "B3LYP relaxation (50 atoms, 2×2×2 k-mesh, 5 steps): 58 s on 16 vCPUs (AMD EPYC).", "r²SCAN single point with band energies, 2 runs (50 atoms, 3×3×3 k-mesh): 39 s (bands at 23 k-points) and 42 s (bands at 39 k-points) on 16 vCPUs.", "B3LYP single point with band energies (50 atoms, 3×3×3 k-mesh, bands at 2 k-points): 2.2 min on 32 vCPUs (Intel Xeon).", "Together these used 2.1 vCPU-hours."]}}